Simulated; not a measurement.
{"formula": "Cu2In2Se3S", "space_group": "C2", "property": "point defect", "of": {"defect": "Mg on In's site"}, "method": {"name": "HSE06 supercell at one k-point, with the atoms held where r²SCAN left them after a search in PBEsol, and corrected for its size", "program": "VASP 6.6.1, with our DFT code for the band gap and the permittivities, and pydefect 0.10.1 for the correction", "known_error": "Only two deep acceptors' levels were checked, which were 0.06 and 0.13 eV deeper than measured."}, "notes": ["Only the nearest neighbours are listed, so longer bonds may be left out.", "A shallow level's depth isn't the hybrid's own, since the model takes its mass and permittivity from the study in r²SCAN.", "The remaining notes are on the crystal's structure and ground state.", "r²SCAN puts Cu's and Ag's filled d levels too high, so such a compound's gap is typically 0.6 to 1.1 eV too narrow, and can close."], "caution": "Some of these results are doubtful; see the notes after them.", "values": {"host_band_gap_eV": 0.88, "stable_charges": [0, -1], "transition_levels": [{"charges": "0/-1", "above_valence_band_eV": 0.04, "below_conduction_band_eV": 0.84, "kind": "shallow acceptor"}]}, "structure": {"cell": {"a": 12.878, "b": 5.727, "c": 5.736, "beta": 116.42}, "sites": [["Cu", "4c", 0.118, 0, 0.8516], ["In", "4c", 0.1237, 0.4808, 0.3776], ["Se", "2a", 0, 0.7674, 0], ["Se", "4c", 0.2502, 0.2362, 0.2175], ["S", "2b", 0, 0.215, 0.5]], "relaxed_in": "r²SCAN", "starting_structure": "a calculated one, made by putting other elements into a structure from the Materials Project or the Crystallography Open Database and relaxing it with the learned potential PET-OMat"}, "ground_state": {"method": "r²SCAN", "program": "our DFT code", "energy_above_hull_meV_per_atom": 2, "magnetic_order": "none"}, "notes_on_the_results": {"notes": ["Charges from +1 to −1 were calculated, in a supercell of 48 atoms whose images lie 10.7 Å apart. There, at one mean-value k-point, away from Γ, VASP relaxed ten defect structures with PBEsol, and then, with r²SCAN, the best at each charge that the defect held. A relaxation stops, often at its first step in the second functional, once it is predicted to gain under 4 meV more in the first or 8 meV in the second, and that gain is counted. One that runs out of steps may have up to 50 meV left. The size correction (after Kumagai and Oba) uses a static permittivity of 12.3 to 13.2 by axis, from our DFT code's perturbation theory with r²SCAN. That functional gives this crystal a direct gap of only 0.15 eV, so the permittivity is a rough one, from a coarse k-mesh that avoids the points of high symmetry.", "VASP then ran HSE06 on two of the defect's structures and on the perfect cell, with the atoms held. Those are the states that were stable in r²SCAN or might become so, and the hybrid hasn't tested any other charge. The valence-band top is the perfect cell's highest level, moved by r²SCAN's step from its k-point to the true top, and the gap of 0.9 eV is HSE06's by our DFT code.", "As the Fermi level rises through the gap, the defect's charge goes from 0 to −1. (0/−1) is shallow: no deeper state of its hole was found, and a hydrogen-like model with a calculated band mass of 0.44 free-electron masses binds it by roughly 0.037 eV. No positive state was found to be stable in the gap.", "Counting from the valence-band top, the study from r²SCAN's energies, in the same gap, has (0/−1) shallow, about 0.037 eV from the valence-band top by a hydrogen-like model.", "At a charge of −1, it has 1 S at 2.43 Å and 3 Se at 2.55 Å, where In had 1 S at 2.52 Å and 3 Se at 2.61 Å.", "In HSE06 some of the charge is in a band at a charge of 0, so that state is left out.", "At a charge of −1 at least one starting structure didn't settle, or rearranged the whole cell, and is left out.", "These further numbers aren't settled. A state at a charge of 0 isn't counted, since some of the charge is in a band. If it is counted, then by HSE06's own states, at 0 and −1, (0/−1) lies 0.14 eV above the valence-band top. The energy of so spread a hole depends on the cell. At its one k-point, the perfect crystal's highest filled level lies 0.13 eV below the valence-band top, and the hole gains up to 0.12 eV by exchange with itself."]}, "run_times": {"this_property": ["Our DFT code, r²SCAN single point (8 atoms, 48 k-points): 13 s on 4 vCPUs (AMD EPYC).", "Our DFT code, HSE06 single point, 2 runs (8 atoms, 75 k-points): 71 s to 1.7 min each on 16 vCPUs (AMD EPYC).", "Our DFT code, HSE06 single point with band energies (8 atoms, 75 k-points, bands at 5 k-points): 98 s on 16 vCPUs (AMD EPYC).", "Our DFT code, r²SCAN single point with band energies (8 atoms, 5×5×5 k-mesh, bands at 4 k-points): 17 s on 4 vCPUs (AMD EPYC).", "Our DFT code, r²SCAN DFPT permittivity and Born charges with their ground state (8 atoms, 50 k-points): 2.9 min on 16 vCPUs (AMD EPYC).", "Our DFT code, r²SCAN DFPT Γ-point phonons with their ground state (8 atoms, 50 k-points): 15 min on 16 vCPUs (AMD EPYC).", "pydefect, finite-size charge corrections, 10 runs: 2 to 3 s each on 4 vCPUs, summing to 24 s.", "Its runs, timed or not, include those on the perfect crystal, and the semilocal search for the defect's structures."]}}